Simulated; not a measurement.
{"formula": "C14H12N2O4", "space_group": "P-1", "property": "effective masses", "method": {"name": "r²SCAN+rVV10 without spin–orbit coupling or phonons, as the bare bands' conductivity masses, averaged over each edge's carriers at 300 K", "program": "The DFT code and BoltzTraP2 26.3.1"}, "notes": ["A carrier's mass is the harmonic mean over directions.", "The distance to the next band is the least at one k-point, among the states within 0.1 eV of the edge.", "A density-of-states mass gives the effective density of states at 300 K, and can lie under the conductivity mass where a band isn't parabolic.", "Values are capped at 50 mₑ. A heavier mass is only rough, and the interpolation's noise can make it far too light.", "Coordinates of k are in the reciprocal axes of the conventional cell.", "The remaining notes are on the crystal's structure and ground state.", "In a crystal of molecules, the gap in r²SCAN+rVV10 was typically 35 to 45% narrower than by G₀W₀ in our tests."], "values": {"electron_mass_mₑ": 5.2, "electron_masses_by_direction_mₑ": {"at 11° from a": 2.1, "at 2° from [11−1]": 9.6, "at 11° from [111]": "over 50"}, "electron_density_of_states_mass_mₑ": 6.6, "effective_density_of_conduction_states_at_300_K_per_cm3": 4.2e+20, "conduction_bottom_at": "zone-boundary point k = (0, 0.5, 0)", "distance_to_the_next_conduction_band_eV": 0.17, "hole_mass_mₑ": 6.6, "hole_masses_by_direction_mₑ": {"at 3° from [011]": 4.3, "at 12° from the normal to the bc plane": 6.2, "at 6° from [11−1]": 16}, "hole_density_of_states_mass_mₑ": 5.7, "effective_density_of_valence_states_at_300_K_per_cm3": 3.4e+20, "valence_top_at": "zone-boundary point k = (0, 0.5, 0)", "distance_to_the_next_valence_band_eV": 0.0}, "structure": {"cell": {"a": 3.745, "b": 8.785, "c": 9.513, "alpha": 108.91, "beta": 94.84, "gamma": 99.5}, "sites": [["C", "2i", 0.0572, 0.4972, 0.2109], ["C", "2i", 0.2217, 0.4302, 0.306], ["C", "2i", 0.237, 0.0551, 0.8459], ["C", "2i", 0.246, 0.758, 0.3829], ["C", "2i", 0.4109, 0.5331, 0.4471], ["C", "2i", 0.4162, 0.9656, 0.9293], ["C", "2i", 0.4207, 0.7012, 0.484], ["H", "2i", 0.0925, 0.5807, 0.8985], ["H", "2i", 0.1311, 0.2659, 0.8483], ["H", "2i", 0.1939, 0.2981, 0.2704], ["H", "2i", 0.2419, 0.8873, 0.4093], ["H", "2i", 0.3988, 0.8363, 0.8684], ["H", "2i", 0.4374, 0.2097, 0.4104], ["O", "2i", 0.063, 0.9806, 0.72], ["O", "2i", 0.2746, 0.2135, 0.9168], ["N", "2i", 0.0678, 0.6586, 0.2483]], "relaxed_in": "r²SCAN+rVV10", "starting_structure": "a measured one from the Crystallography Open Database"}, "ground_state": {"method": "r²SCAN+rVV10", "program": "dft", "energy_above_hull_meV_per_atom": 216, "magnetic_order": "none"}, "notes_on_the_results": {"notes": ["Electrons, whose edge lies at the zone-boundary point k = (0, 0.5, 0): 2.14 mₑ at 11° from a, 9.57 at 2° from [11−1] and 190 at 11° from [111], with a harmonic mean of 5.20. Their density-of-states mass, with all bands and valleys, is 6.57 mₑ. At the edge's own wavevector, the next band lies 0.29 eV higher. Among the states within 0.1 eV of the edge, that vertical distance falls to about 0.17 eV.", "The remaining notes are on the crystal's structure and ground state.", "Its volume ends 6% smaller than in the measured structure from which it began. The calculation leaves out thermal and zero-point expansion."], "on_the_method": {"known_error": "We have no test on crystals of molecules or on bands as narrow as its electrons' and holes', whose masses depend strongly on the functional, and whose real carriers often hop as small polarons."}}, "run_times": {"this_property": ["r²SCAN+rVV10 single point with band energies, 5 runs (32 atoms, 36 k-points): from 8 s (bands at 76 k-points) to 16 s (bands at 320 k-points) on 16 vCPUs (AMD EPYC), summing to 63 s.", "BoltzTraP2, band interpolation and Boltzmann transport (32 atoms, 6 bands, 405 irreducible k-points): 5 s on 4 vCPUs (AMD EPYC).", "Together these used 17 vCPU-minutes."]}}